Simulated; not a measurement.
{"material": "amorphous SiO₂/largely crystalline HfO₂ with an oxide layer of 50% Ta and 50% Y", "family": "dipole layers between amorphous silica and largely crystalline hafnia", "design": {"dopant": "Y", "codopant": "Ta", "share": 50}, "added_cations_1e14_per_cm2": {"Ta": 3.63, "Y": 3.63}, "method": "Learned potentials made this structure. NEP89 quenched the two films, and PET-MAD relaxed them, and then, with every mass set to 25 u, melted the middle of the stack at 5000 K, held it at 3200 K for 4.5 ps, cooled it to 1400 K in 9 ps and then to 100 K, and relaxed it. r²SCAN at 500 eV (PAW, Γ point, dipole correction) then relaxed it for up to 12 steps, towards 0.12 eV/Å. Atoms tagged 0 stayed where the potentials put them, and those tagged 2 moved as one body. The undoped stacks' and crystalline oxides' values were calculated beforehand in the DFT code, with the same PAW files. A threshold shift is the vacuum step of a blank, which is the same stack with a layer of HfO₂, less this stack's.", "check_against_measurements": "This method missed its check: for six elements, differences between mean shifts were 0.32 V off, where 0.25 was allowed and predicting no change gives 0.44. That supports a large change's direction, and not its size. The other quantities are unchecked. Measured with Y alone, in other stacks: −0.14 V for 0.1 nm of its oxide, and −0.22 V for 0.7 nm (Zheng et al., IEEE Transactions on Electron Devices, 2022).", "limits": "There is no silicon channel, gate metal or fixed charge, and the layer was put at the interface by hand. The potentials have no explicit long-range electrostatics. PET-MAD's energies favour large dipoles more than r²SCAN's do, so it probably exaggerates differences between layers. The slab's free faces can set its gap. The melt's height is fixed by an assumed volume for each oxide, which the added thickness mostly repeats.", "note": "This is one small glass. Its step scatters from glass to glass by 0.6 to 1.2 V, depending on the layer, so only the mean of many is a prediction. A state's shares are as the DFT code divides it among the atoms, and another division would give other shares.", "zero_of_the_shifts": "The blank only adds HfO₂ to HfO₂, which should shift nothing, yet its vacuum step lies 0.26 ± 0.05 V from that of the stack with no layer, for an unknown cause. So the zero of these shifts is unsure by about that much, and those from the blank were mostly more negative than the measured ones. This layer's mean shift is negative from the blank and positive from the stack with no layer, so the calculation doesn't show which way it moves a threshold.", "threshold_shift_of_all_cells_V": {"mean": -0.255, "standard_error": 0.076, "cells": 125, "mean_from_the_stack_with_no_layer": 0.014}, "r2SCAN": {"vacuum_step_hafnia_less_silica_eV": -1.588, "slab_gap_eV": 4.155, "highest_filled_state_shares": {"O": 0.95, "Si": 0.0, "Hf": 0.05, "Y": 0.0, "Ta": 0.0}, "lowest_empty_state_shares": {"O": 0.36, "Si": 0.0, "Hf": 0.14, "Y": 0.01, "Ta": 0.49}, "threshold_shift_V": -0.004, "largest_force_left_eV_per_angstrom": 0.106, "dopants": {"Ta": {"effective_coordination_number": 4.91, "oxygen_bond_angstrom": 1.932, "share_of_its_oxygens_on_Si": 0.16, "share_of_its_oxygens_on_Hf": 0.63}, "Y": {"effective_coordination_number": 5.16, "oxygen_bond_angstrom": 2.279, "share_of_its_oxygens_on_Si": 0.26, "share_of_its_oxygens_on_Hf": 0.63}}, "Si_O_Si_bridges": 44, "oxygens_on_one_Si": 8, "O_O_bonds": 0}, "structure_from_the_learned_potentials": {"cell_angstrom": [10.5, 10.5, 29.0], "elements": "O O O Si O Si O Si O O O Si Si O Si O Si O O Si O O O Si Si O O O Si Si O Si O Si O Si O Si O Si O O Si O Si O O O O Si O O O O O O O O O O Si O Si O Si O O O O O Si O O O O O Hf O Hf Hf Hf Hf O O O O Hf O O Hf O O Hf O O Hf O O Hf O O O Hf O O O O Hf O Hf Hf O O O Hf O Hf O Hf O Hf O O Hf O O O O O O O O O O Hf Hf O Hf O Hf O O Hf O O O O O O O Y Y O O O O O O Ta Ta Ta O O Y Ta Y O O", "tags": "000101100101110000010110110111000110101010011011010010101100001101010001111121112211212122222212221121112121221222111212111222212112112122122112111111111111111111111111", "positions_angstrom": [[5.747, 2.725, 7.452], [1.735, 3.892, 5.483], [0.318, 4.396, 7.63], [6.369, 2.982, 8.954], [6.294, 5.914, 7.312], [4.786, 4.733, 11.081], [1.61, 3.553, 9.667], [0.259, 4.372, 6.002], [9.318, 0.576, 5.222], [8.786, 4.422, 12.528], [5.131, 6.697, 5.216], [1.124, 7.535, 11.852], [0.804, 4.836, 9.073], [3.284, 4.203, 11.488], [8.843, 1.992, 5.882], [10.344, 5.91, 5.599], [7.461, 5.685, 8.414], [9.013, 8.357, 5.861], [1.593, 8.544, 7.586], [7.62, 9.237, 12.346], [6.5, 4.325, 5.261], [5.606, 8.712, 9.657], [6.73, 7.934, 11.877], [5.953, 2.95, 5.863], [1.701, 7.8, 9.059], [4.892, 6.28, 10.568], [3.918, 0.04, 8.448], [10.089, 5.101, 10.151], [10.071, 5.007, 11.774], [4.266, 8.956, 8.79], [9.634, 3.344, 5.392], [9.035, 6.769, 6.063], [1.346, 0.962, 8.254], [2.032, 3.168, 11.181], [0.845, 3.963, 12.133], [6.416, 5.857, 5.682], [0.7, 8.016, 10.334], [2.049, 9.017, 6.103], [7.069, 1.708, 9.686], [10.226, 0.905, 8.285], [7.279, 6.576, 9.732], [4.352, 7.884, 7.555], [3.193, 3.701, 6.211], [1.695, 6.184, 8.861], [6.1, 7.386, 10.493], [0.735, 9.336, 5.246], [3.046, 8.426, 9.707], [5.588, 4.729, 12.469], [9.304, 1.963, 7.451], [8.284, 1.1, 10.618], [8.743, 6.346, 7.636], [9.842, 10.011, 7.558], [9.355, 2.686, 14.48], [4.4, 3.028, 5.298], [8.003, 10.057, 10.993], [3.531, 5.275, 6.692], [5.267, 3.666, 9.94], [2.255, 1.676, 11.657], [7.236, 1.981, 5.547], [2.794, 10.474, 6.21], [9.833, 9.723, 5.958], [7.792, 6.409, 5.108], [8.348, 2.986, 13.236], [8.476, 1.939, 11.99], [3.943, 6.858, 6.318], [9.697, 1.089, 9.8], [7.516, 4.09, 8.731], [10.374, 6.511, 12.372], [2.828, 7.73, 5.505], [3.059, 2.506, 7.333], [2.815, 0.906, 7.563], [6.65, 10.248, 13.19], [6.904, 0.054, 16.551], [1.094, 3.947, 15.427], [6.841, 5.285, 19.265], [9.027, 8.339, 20.295], [0.345, 5.73, 23.462], [1.42, 9.118, 15.648], [7.136, 1.656, 19.819], [0.063, 5.44, 16.381], [2.096, 8.394, 22.357], [7.344, 5.731, 23.462], [0.098, 9.271, 18.324], [2.044, 8.028, 20.17], [7.345, 6.983, 21.878], [9.213, 6.496, 15.066], [9.094, 8.394, 22.36], [4.54, 0.773, 15.664], [7.342, 4.259, 22.074], [5.591, 3.143, 22.364], [0.343, 9.509, 22.074], [9.092, 4.583, 23.889], [7.345, 0.478, 23.468], [7.342, 1.732, 21.886], [5.556, 2.918, 20.334], [0.344, 0.477, 23.468], [5.598, 9.831, 23.889], [2.094, 4.581, 23.891], [1.795, 9.884, 17.53], [10.279, 3.548, 17.674], [7.347, 9.512, 22.07], [5.647, 8.073, 20.132], [0.191, 7.454, 19.555], [0.745, 6.516, 17.865], [5.589, 1.775, 23.84], [3.943, 9.161, 14.154], [2.092, 7.023, 23.829], [3.794, 1.823, 19.757], [5.594, 7.026, 23.832], [3.843, 5.73, 23.46], [8.665, 4.267, 18.727], [3.84, 4.257, 22.072], [9.092, 9.829, 23.892], [9.095, 1.773, 23.84], [5.712, 9.847, 14.817], [3.393, 8.491, 17.63], [7.469, 7.128, 19.801], [2.091, 1.771, 23.842], [10.33, 8.162, 14.487], [5.591, 4.585, 23.886], [3.836, 7.563, 19.408], [9.292, 5.9, 19.721], [8.408, 0.266, 19.11], [2.092, 3.14, 22.366], [0.344, 6.982, 21.876], [3.844, 6.983, 21.876], [2.096, 9.828, 23.887], [6.433, 8.04, 15.221], [9.096, 7.024, 23.834], [8.611, 5.434, 17.074], [2.472, 0.38, 19.258], [0.344, 1.73, 21.884], [2.145, 2.94, 20.202], [1.283, 6.565, 14.996], [9.092, 3.142, 22.365], [5.419, 4.605, 17.997], [3.841, 1.732, 21.884], [5.597, 8.394, 22.357], [7.721, 8.055, 17.944], [3.846, 0.478, 23.467], [3.848, 9.51, 22.073], [5.514, 0.754, 18.916], [5.553, 1.686, 17.033], [0.344, 4.257, 22.074], [9.002, 2.825, 20.156], [1.083, 8.844, 12.855], [9.431, 0.981, 16.607], [6.873, 3.028, 13.868], [1.149, 1.229, 14.494], [7.119, 2.881, 18.154], [2.415, 0.129, 13.261], [0.528, 1.863, 19.374], [2.401, 6.669, 12.216], [9.088, 8.752, 16.006], [4.182, 2.859, 18.058], [8.88, 8.818, 13.252], [3.763, 3.088, 13.918], [4.127, 5.636, 14.712], [0.274, 2.205, 15.738], [5.221, 4.056, 14.266], [8.582, 10.051, 17.361], [3.993, 5.795, 18.684], [6.142, 6.049, 16.769], [3.22, 7.608, 15.497], [7.663, 7.055, 16.265], [2.285, 4.974, 13.657], [1.332, 1.336, 17.189], [5.61, 3.565, 16.139]]}, "structure_after_r2SCAN": {"cell_angstrom": [10.5, 10.5, 29.0], "elements": "O O O Si O Si O Si O O O Si Si O Si O Si O O Si O O O Si Si O O O Si Si O Si O Si O Si O Si O Si O O Si O Si O O O O Si O O O O O O O O O O Si O Si O Si O O O O O Si O O O O O Hf O Hf Hf Hf Hf O O O O Hf O O Hf O O Hf O O Hf O O Hf O O O Hf O O O O Hf O Hf Hf O O O Hf O Hf O Hf O Hf O O Hf O O O O O O O O O O Hf Hf O Hf O Hf O O Hf O O O O O O O Y Y O O O O O O Ta Ta Ta O O Y Ta Y O O", "tags": "000101100101110000010110110111000110101010011011010010101100001101010001111121112211212122222212221121112121221222111212111222212112112122122112111111111111111111111111", "positions_angstrom": [[5.747, 2.725, 7.452], [1.735, 3.892, 5.483], [0.318, 4.396, 7.63], [6.339, 3.014, 8.951], [6.294, 5.914, 7.312], [4.682, 4.843, 10.969], [1.502, 3.55, 9.653], [0.259, 4.372, 6.002], [9.318, 0.576, 5.222], [8.629, 4.509, 12.363], [5.131, 6.697, 5.216], [0.988, 7.658, 11.798], [0.765, 4.87, 9.063], [3.173, 4.35, 11.362], [8.843, 1.992, 5.882], [10.344, 5.91, 5.599], [7.461, 5.685, 8.414], [9.013, 8.357, 5.861], [1.593, 8.544, 7.586], [7.46, 9.325, 12.249], [6.5, 4.325, 5.261], [5.621, 8.758, 9.598], [6.626, 7.973, 11.833], [5.953, 2.95, 5.863], [1.69, 7.822, 9.057], [4.814, 6.355, 10.378], [3.918, 0.04, 8.448], [10.01, 5.168, 10.075], [9.961, 5.084, 11.691], [4.254, 8.963, 8.775], [9.634, 3.344, 5.392], [9.035, 6.769, 6.063], [1.346, 0.962, 8.254], [1.952, 3.263, 11.172], [0.744, 4.066, 12.094], [6.416, 5.857, 5.682], [0.628, 8.106, 10.26], [2.049, 9.017, 6.103], [7.022, 1.731, 9.659], [10.226, 0.905, 8.285], [7.266, 6.58, 9.73], [4.352, 7.884, 7.555], [3.193, 3.701, 6.211], [1.686, 6.2, 8.894], [6.062, 7.417, 10.423], [0.735, 9.336, 5.246], [3.035, 8.444, 9.701], [5.454, 4.977, 12.369], [9.304, 1.963, 7.451], [8.241, 1.133, 10.576], [8.743, 6.346, 7.636], [9.842, 10.011, 7.558], [9.089, 2.921, 14.416], [4.4, 3.028, 5.298], [7.932, 10.086, 10.898], [3.531, 5.275, 6.692], [5.229, 3.714, 9.917], [2.202, 1.786, 11.668], [7.236, 1.981, 5.547], [2.794, 10.474, 6.21], [9.833, 9.723, 5.958], [7.792, 6.409, 5.108], [8.142, 3.108, 13.108], [8.39, 1.974, 11.959], [3.943, 6.858, 6.318], [9.677, 1.109, 9.795], [7.516, 4.09, 8.731], [10.275, 6.582, 12.294], [2.828, 7.73, 5.505], [3.059, 2.506, 7.333], [2.815, 0.906, 7.563], [6.452, 10.374, 12.999], [6.638, 0.32, 16.397], [0.869, 4.188, 15.335], [6.532, 5.58, 19.093], [8.675, 8.655, 20.118], [-0.006, 6.072, 23.282], [1.242, 9.414, 15.523], [6.802, 1.961, 19.652], [-0.164, 5.683, 16.295], [1.745, 8.736, 22.177], [6.992, 6.073, 23.282], [-0.225, 9.561, 18.184], [1.708, 8.352, 20.002], [6.994, 7.325, 21.698], [9.022, 6.732, 14.946], [8.743, 8.736, 22.18], [4.294, 1.047, 15.434], [6.991, 4.601, 21.894], [5.24, 3.485, 22.184], [-0.008, 9.851, 21.894], [8.741, 4.925, 23.709], [6.994, 0.82, 23.288], [6.991, 2.074, 21.706], [5.215, 3.264, 20.141], [-0.007, 0.819, 23.288], [5.247, 10.173, 23.709], [1.743, 4.922, 23.711], [1.516, 10.133, 17.443], [9.989, 3.811, 17.564], [6.996, 9.854, 21.89], [5.309, 8.377, 19.964], [-0.149, 7.749, 19.432], [0.47, 6.79, 17.774], [5.238, 2.117, 23.66], [3.758, 9.335, 14.069], [1.741, 7.365, 23.649], [3.461, 2.163, 19.571], [5.243, 7.368, 23.652], [3.492, 6.072, 23.28], [8.359, 4.566, 18.596], [3.489, 4.599, 21.892], [8.741, 10.171, 23.712], [8.744, 2.115, 23.66], [5.512, 10.099, 14.647], [3.126, 8.773, 17.535], [7.127, 7.428, 19.63], [1.74, 2.112, 23.662], [10.156, 8.393, 14.427], [5.24, 4.927, 23.706], [3.51, 7.809, 19.294], [8.949, 6.206, 19.598], [8.086, 0.581, 18.958], [1.741, 3.482, 22.186], [-0.008, 7.324, 21.696], [3.493, 7.325, 21.696], [1.745, 10.17, 23.707], [6.205, 8.304, 15.081], [8.745, 7.366, 23.654], [8.383, 5.732, 16.958], [2.164, 0.682, 19.141], [-0.008, 2.072, 21.704], [1.806, 3.264, 20.015], [1.106, 6.808, 14.96], [8.741, 3.484, 22.185], [5.144, 4.858, 17.818], [3.49, 2.073, 21.704], [5.246, 8.736, 22.177], [7.402, 8.33, 17.774], [3.495, 0.82, 23.287], [3.497, 9.852, 21.893], [5.185, 1.055, 18.764], [5.262, 1.933, 16.852], [-0.007, 4.599, 21.894], [8.667, 3.13, 20.014], [0.894, 8.977, 12.779], [9.184, 1.217, 16.484], [6.64, 3.161, 13.675], [0.892, 1.489, 14.364], [6.821, 3.184, 18.013], [2.215, 0.28, 13.275], [0.194, 2.143, 19.222], [2.295, 6.847, 12.173], [8.862, 8.988, 15.905], [3.874, 3.141, 17.838], [8.706, 8.976, 13.194], [3.556, 3.371, 13.803], [3.95, 5.865, 14.628], [0.036, 2.454, 15.618], [5.04, 4.293, 14.135], [8.319, 10.309, 17.239], [3.724, 6.091, 18.471], [5.927, 6.265, 16.568], [3.061, 7.824, 15.446], [7.441, 7.312, 16.104], [2.093, 5.196, 13.609], [1.065, 1.579, 17.07], [5.434, 3.778, 15.984]]}, "run_times": ["melt and quench of 2 cells with the learned potential PET-MAD, 64 runs (168 atoms): 2,266 to 6,217 s each on 4 vCPUs (AMD EPYC, Intel Xeon).", "r²SCAN relaxation, 128 runs (168 atoms): 132 to 744 s each on 16 vCPUs (AMD EPYC, Intel Xeon).", "HSE06 single point, 4 runs (168 atoms): 416 to 631 s each on 16 vCPUs (AMD EPYC)."]}